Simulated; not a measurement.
{"formula": "IrSb", "space_group": "P6_3/mmc", "property": "Bader charges", "method": {"name": "r²SCAN, with Bader's analysis of the density", "program": "our DFT code", "known_error": "In our tests on over 100 crystals, our DFT code's and VASP's mean charges of an element differed by 0.01 e in the median, and by about 0.3 e at most, in perchlorates, where our DFT code's match a calculation with all the electrons."}, "notes": ["A Bader charge is not an oxidation state: in a salt it's usually smaller, and in an alloy it also counts how the atoms share the space.", "Our own script averages the atoms' charges, and gives any maximum of the density on a bond between two like atoms of a non-metal or metalloid to those atoms.", "Electrons between the atoms, as in an electride, count as an atom's unless the density has a maximum there.", "The values leave out spin–orbit coupling."], "structure": {"cell": {"a": 4.029, "c": 5.561}, "sites": [["Ir", "2a", 0, 0, 0], ["Sb", "2c", "1/3", "2/3", 0.25]], "relaxed_in": "r²SCAN", "starting_structure": "a calculated one from the Materials Project"}, "values": {"mean_charges_e": {"Ir": -0.73, "Sb": 0.73}, "mean_basin_volumes_Å3": {"Ir": 20.2, "Sb": 18.9}}, "ground_state": {"method": "r²SCAN", "program": "our DFT code", "energy_above_hull_meV_per_atom": 95, "magnetic_order": "none"}, "run_times": {"this_property": ["Our DFT code, r²SCAN single point with Bader charges (4 atoms, 3,468 k-points): 13 s on 4 vCPUs (AMD EPYC)."]}}